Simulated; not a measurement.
{"formula": "K3Cu2Br2Cl5", "space_group": "I4/mmm", "property": "relaxed structure and formation energy", "method": {"name": "r²SCAN+U+rVV10 (U = 3 eV on Cu)", "program": "dft", "known_error": "On oxides, oxysalts and halides of mono- and divalent Cu in our tests, each left out of the fit of its elements' energies, it missed measured formation enthalpies by 0.02 eV per atom on average. Its competing phases and elements may have used any of our builds. Put on one zero, their energies agreed within 0.13 meV per atom in nine of ten, but about one magnetic run in fifty ended in another state."}, "notes": ["A learned potential took the relaxation's first steps, and DFT finished it. No distortion of lower symmetry was looked for, except any that an order of spins or orbitals brings, so the crystal may be unstable against one.", "The hull is built from a list of measured and predicted phases of these elements, in the same method. Most of those were relaxed by a learned potential and then loosely by DFT, which in a few left the potential's cell as it was.", "The energies of the metals with a U, and of O₂, F₂ and Cl₂, each have a shift that is fitted to measured formation enthalpies.", "The states at the Fermi level are averaged over about 0.1 eV.", "A label such as K1 counts that element's sites, in the structure's order.", "The formation energy is relative to bcc K, Cu's fitted energy, solid Br₂ and Cl₂'s fitted energy.", "Our list of phases has no other structure of this formula, so none was compared.", "r²SCAN+U+rVV10 can choose the wrong magnetic order, or give one to a crystal that really has none."], "caution": "Some of these results are doubtful; see the notes after them.", "structure": {"cell": {"a": 4.86, "c": 25.029}, "sites": [["K", "2a", 0, 0, 0], ["K", "4e", 0, 0, 0.1744], ["Cu", "4e", 0, 0, 0.4053], ["Br", "4e", 0, 0, 0.3058], ["Cl", "2b", 0, 0, 0.5], ["Cl", "8g", 0, 0.5, 0.0915]], "relaxed_in": "r²SCAN+U+rVV10 (U = 3 eV on Cu)", "before_relaxation": {"source": "a calculated one from the Alexandria database", "space_group": "I4/mmm", "cell": {"a": 4.905, "c": 25.882}, "sites": [["K", "2a", 0, 0, 0], ["K", "4e", 0, 0, 0.1755], ["Cu", "4e", 0, 0, 0.4066], ["Br", "4e", 0, 0, 0.3077], ["Cl", "2b", 0, 0, 0.5], ["Cl", "8g", 0, 0.5, 0.0908]]}}, "values": {"formation_energy_eV_per_atom": -1.402, "energy_above_hull_meV_per_atom": 30, "band_gap_eV": 0.0, "states_at_fermi_level_per_eV_per_atom": 0.17, "unenhanced_sommerfeld_coefficient_mJ_per_K2_per_mol_of_atoms": 0.4, "density_g_per_cm3": 3.27, "volume_Å3_per_atom": 24.63, "magnetic_order": "antiferromagnetic", "kind_of_order_is_decided_in_this_method": true, "net_moment_μB_per_formula_unit": 0.0, "dimensions_of_bonding": 3, "is_polar": false, "nearest_neighbours_Å": {"Cu–Cl": 2.37, "Cu–Br": 2.49, "K–Cl": 3.19}, "neighbours": {"K1": "12 Cl (8 at 3.34 and 4 at 3.44 Å) [KCl₁₂ cuboctahedron]", "K2": "4 Cl at 3.19 Å and 5 Br (1 at 3.29 and 4 at 3.47 Å)", "Cu": "5 Cl (1 at 2.37 and 4 at 2.43 Å) and 1 Br at 2.49 Å [CuCl₅Br octahedron]", "Br": "1 Cu at 2.49 Å and 5 K (1 at 3.29 and 4 at 3.47 Å)", "Cl1": "2 Cu at 2.37 Å (180° apart) and 4 K at 3.44 Å", "Cl2": "2 Cu at 2.43 Å (176° apart) and 4 K (2 at 3.19 and 2 at 3.34 Å)"}, "shortest_distances_of_other_pairs_Å": {"K–Cu": 3.97}, "lowest_mixture_of_other_formulas": [{"formula": "KCuCl3", "space_group": "P2_1/c", "share_of_atoms": 0.694, "formation_energy_eV_per_atom": -1.373, "structure_is_from": "the Materials Project"}, {"formula": "KBr", "space_group": "Fm-3m", "share_of_atoms": 0.167, "formation_energy_eV_per_atom": -1.979, "structure_is_from": "the Materials Project"}, {"formula": "KCuBr3", "space_group": "P2_1/c", "share_of_atoms": 0.139, "formation_energy_eV_per_atom": -1.066, "structure_is_by_analogy": true}], "energy_above_that_mixture_meV_per_atom": 30}, "notes_on_the_results": {"notes": ["Through its 1 Br and 5 Cl, Cu shares corners with 5 Cu (Cu–Cl–Cu 176 to 180°). That count leaves out K.", "Occupations of the d shells' natural orbitals, out of 1 for each spin, with U = 3 eV on Cu: Cu, majority 1.00 × 3, 0.99, 0.98 and minority 1.00 × 3, 0.89, 0.70.", "The electrons with a U may settle in several states, and this is the lowest that a search found in this cell.", "Its electrons could fill whole bands, but these overlap the next by at least 1.32 eV.", "The crystal comes out as a metal with its U, which suits insulators: a U favours moments, and an order of charges or orbitals that would open a gap can be missed."]}, "run_times": {"relaxation_and_ground_state": ["The learned potential PET-MAD, first guess at the structure, which DFT may not use (12 atoms): 15 s on 4 vCPUs (AMD EPYC).", "r²SCAN+U+rVV10 single point, 9 runs (12 atoms): from 12 s (100 k-points, light settings) to 38 s (100 k-points, spin-polarised, light settings) on 4 vCPUs (Intel Xeon), summing to 3.8 min.", "r²SCAN+U+rVV10 single point, 8 runs: from 8 s (24 atoms, 50 k-points, spin-polarised, light settings) to 37 s (24 atoms, 100 k-points, spin-polarised, light settings) on 16 vCPUs, summing to 3.3 min.", "r²SCAN+U+rVV10 relaxation, 6 runs (12 atoms): from 13 s (128 k-points, 5 steps) to 50 s (288 k-points, spin-polarised, 7 steps) on 16 vCPUs (Intel Xeon), summing to 3.1 min.", "r²SCAN+U+rVV10 search for the lowest filling of the orbitals (12 atoms, 9 k-points, spin-polarised, light settings): 2.5 min on 4 vCPUs (Intel Xeon).", "r²SCAN+U+rVV10 single point with band energies (12 atoms, 288 k-points, bands at 87 k-points, spin-polarised): 43 s on 16 vCPUs (Intel Xeon).", "Together these used 2.3 vCPU-hours."]}}